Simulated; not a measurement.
{"formula": "AgAuF4", "space_group": "C2/c", "property": "refractive index and optical absorption", "method": {"name": "r²SCAN+rVV10 by independent particles, moved to HSE06's gap, without excitons, local fields, phonons or spin–orbit coupling", "program": "dft", "known_error": "In our tests on 54 crystals with direct gaps over 1.2 eV, it missed the refractive index measured below the gap by 3% on average, while Abbe numbers were about a quarter too high, and absorption near the edge was often only half the measured."}, "notes": ["Local fields would lower the index and the absorption most for light polarised perpendicular to its layers. In our tests on four layered semiconductors, that index less the one within the layers was 0.2 to 0.6 too high, so a large birefringence may be half the real one, and a small one many times too small or of the wrong sign. If p, d or f levels of Au form a band edge, spin–orbit coupling mixes them, which can brighten a weak or forbidden transition, though not one that parity forbids, and can shrink the spread between polarisations.", "If this gap lies between the filled and the empty d levels of Ag and Au, excitations within that shell can absorb light far below it.", "The onsets share the error of HSE06's gap. In our one test on a compound with trivalent Cu, Ag or Au, the mixed-valent AgO, HSE06's gap was a few tenths of an eV narrower than the measured one, though it often overstates other metals' gaps between d levels.", "Coordinates of k are in the reciprocal axes of the conventional cell.", "The remaining notes are on the crystal's structure and ground state.", "r²SCAN+rVV10 puts Cu's and Ag's filled d levels too high, so such a compound's gap is typically 1 to 2 eV too narrow, and can close."], "caution": "Some of these results are doubtful; see the notes after them.", "values": {"refractive_index_at_long_wavelengths": 1.86, "electronic_permittivity": 3.45, "refractive_index_at_589_nm": 1.91, "refractive_index_at_589_nm_by_polarisation": {"at 31° from c": 1.79, "along b": 1.88, "at 37° from a": 2.05}, "birefringence_at_long_wavelengths": 0.208, "birefringence_at_589_nm": 0.262, "abbe_number": 18, "onset_of_direct_absorption_at_1_per_μm_eV": 3.35, "onset_above_band_gap_eV": 0.17, "onset_of_direct_absorption_at_10_per_μm_eV": 3.69, "direct_absorption_at_589_nm_per_μm": 0, "efficiency_of_an_ideal_solar_cell_0.5_μm_thick_by_direct_absorption_percent": 1.9}, "structure": {"cell": {"a": 9.419, "b": 4.086, "c": 8.497, "beta": 96.52}, "sites": [["Ag", "4e", 0, 0.2358, 0.25], ["Au", "4c", 0.25, 0.25, 0], ["F", "8f", 0.0511, 0.2679, 0.9119], ["F", "8f", 0.2369, 0.3905, 0.6462]], "relaxed_in": "r²SCAN+rVV10", "starting_structure": "a calculated one from the Open Quantum Materials Database"}, "ground_state": {"method": "r²SCAN+rVV10", "program": "dft", "energy_above_hull_meV_per_atom": 42, "magnetic_order": "none"}, "notes_on_the_results": {"notes": ["Every transition is moved up by 1.57 eV, which makes the least direct gap 3.19 eV, as in HSE06. That is also its band gap, to within 0.02 eV.", "The transition across r²SCAN+rVV10's least direct gap, at the zone-boundary point k = (1, 0, 0), is forbidden or nearly so: its Kane energy 2|p|²/m is under 0.01 eV. No transition at that point up to 3.0 eV higher has a mean Kane energy of 1 eV.", "Some polarisation reaches 1 per μm at 3.33 eV, and at 3.71 eV all of them do, a spread of 0.39 eV. The first polarisation lies along b and the last at 31° from c, 90° apart.", "Up to 10 eV, the mean ε₂, smoothed by 0.1 eV, has peaks of 2.9 at 3.8 eV, 1.1 at 5.6 eV, 3.2 at 6.9 eV and 6.5 at 8.0 eV.", "Sunlight (AM1.5G) offers 1.1 mA/cm² above the band gap of 3.18 eV, of which a film 500 nm thick on a mirror, with no reflection at its front, absorbs 0.7. With only the radiative loss of a perfect absorber with that gap, a film's efficiency would be 1.9%.", "Spin–orbit coupling, which is left out, widens the least direct gap by 0.06 eV, and may move the onsets by as much.", "In hindsight, the test on AgO probably shows no error of HSE06's.", "The remaining notes are on the crystal's structure and ground state.", "The crystal lies 42 meV per atom above another structure of this formula, a measured one (COD 4331391) in space group I4/mcm."]}, "run_times": {"this_property": ["HSE06 single point with band energies (12 atoms, 81 k-points, bands at 8 k-points): 19 s on 16 vCPUs (AMD EPYC).", "r²SCAN+rVV10 single point with independent-particle optics (12 atoms, 108 k-points, 102 bands, k·p interpolation between the k-points): 52 s on 4 vCPUs (AMD EPYC).", "r²SCAN+rVV10 single point with independent-particle optics (12 atoms, 108 k-points, 1 k-point for the optics, 18 empty bands): 26 s on 4 vCPUs (AMD EPYC).", "Together these used 10 vCPU-minutes."]}}